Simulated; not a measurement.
{"formula": "Cs2SeBr4Cl2", "space_group": "I4/mmm", "property": "electric field gradients and quadrupole couplings", "method": {"name": "r²SCAN+rVV10", "program": "dft", "known_error": "In our tests on 74 crystals, 83 quadrupole couplings of various elements lay typically 10% from the measured ones, and within 25% four times in five, though small ones can be far off."}, "notes": ["The gradients are for atoms at rest. Vzz is the tensor's principal value of largest size. A coupling is the size of eQVzz/h, for the isotope's tabulated quadrupole moment Q (Stone, IAEA, INDC(NDS)-0833, 2021).", "The remaining notes are on the crystal's structure and ground state.", "The gap of a halide in r²SCAN+rVV10 is typically 25 to 35% too narrow, by our tests."], "values": {"sites": {"Cs": {"Vzz_1e21_V_per_m2": -0.86, "asymmetry": 0.0, "isotope": "133Cs", "quadrupole_coupling_size_MHz": 0.071, "highest_NQR_line_MHz": 0.015}, "Se": {"Vzz_1e21_V_per_m2": 8.42, "asymmetry": 0.0}, "Br": {"Vzz_1e21_V_per_m2": 47.7, "asymmetry": 0.02, "isotope": "79Br", "quadrupole_coupling_size_MHz": 356, "highest_NQR_line_MHz": 178}, "Cl": {"Vzz_1e21_V_per_m2": 21.6, "asymmetry": 0.0, "Vzz_axis": "along c (towards a neighbouring Se)", "isotope": "35Cl", "quadrupole_coupling_size_MHz": 42.7, "highest_NQR_line_MHz": 21.3}}}, "structure": {"cell": {"a": 7.415, "c": 10.645}, "sites": [["Cs", "4d", 0, 0.5, 0.25], ["Se", "2a", 0, 0, 0], ["Br", "8h", 0.2467, 0.2467, 0], ["Cl", "4e", 0, 0, 0.2281]], "relaxed_in": "r²SCAN+rVV10", "starting_structure": "a calculated one from the Alexandria database"}, "ground_state": {"method": "r²SCAN+rVV10", "program": "dft", "energy_above_hull_meV_per_atom": 4, "magnetic_order": "none"}, "notes_on_the_results": {"notes": ["By Löwdin's projections, Cl's p orbital along the axis of Vzz holds 1.53 electrons, and the two across it 1.90 each on average. These counts move charge from anions to cations, so they compare only between sites with like neighbours, and to about 0.03 electron. In our tests such counts followed large changes of a gradient, but not always those of about 10%."]}, "run_times": {"this_property": ["r²SCAN+rVV10 single point with electric field gradients (9 atoms, 5×5×5 k-mesh): 18 s on 4 vCPUs (Intel Xeon).", "r²SCAN+rVV10 single point (9 atoms, 5×5×5 k-mesh): 20 s on 4 vCPUs (Intel Xeon).", "Together these used 2.5 vCPU-minutes."]}}